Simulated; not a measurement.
{"formula": "FeSiO3", "space_group": "Pbca", "property": "the thermal expansion, the Grüneisen parameter, and the volume and bulk modulus when warm", "method": {"name": "quasi-harmonic phonons, starting from the crystal as relaxed in r²SCAN+U (U = 2.5 eV on Fe)", "program": "The DFT code; the learned potential PET-OMat; the learned potential PET-MAD", "settings": {"functional": "PBEsol", "axes": false}, "run_in": "PBEsol", "in_general": "Phonons at a few wavevectors are calculated with the crystal pulled and pushed, after relaxing it in the chosen functional. Grüneisen's relation gives the expansion, at the volume of 0 K. Further anharmonicity and magnetic disorder are left out. For 50 simple crystals at 300 K, PBEsol and r²SCAN were typically 5–10% off measurement, and one time in ten a quarter off (Adachi, 2009; Corruccini and Gniewek, 1961; others). The DFT code gives the forces and stresses. Our own scripts take the compliance and the phonons by finite differences, and sum over the modes. Learned potentials, on structures that they relaxed, usually guide the choice of wavevectors and swelling."}, "values": {"mean_linear_thermal_expansion_at_300_K_by_PBEsol_in_10⁻⁶/K": null, "mean_linear_thermal_expansion_from_300_to_1000_K_by_PBEsol_in_10⁻⁶/K": null, "mean_Grüneisen_parameter_at_300_K_by_PBEsol": null, "thermal_pressure_coefficient_at_300_K_by_PBEsol_in_MPa/K": null, "Reuss_bulk_modulus_at_300_K_by_PBEsol_in_GPa": null, "heat_capacity_at_constant_pressure_at_300_K_by_PBEsol_in_J/(K·mol_of_atoms)": null, "volume_at_300_K_with_vibrations_by_PBEsol_in_Å³_per_atom": null, "mean_linear_thermal_expansion_at_300_K_in_the_full_quasi-harmonic_approximation_by_PBEsol_in_10⁻⁶/K": null, "share_of_the_positive_part_of_the_expansion_at_300_K_that_modes_with_a_negative_Grüneisen_parameter_cancel_by_PBEsol_in_%": null}, "structure": {"cell": {"a": 5.258, "b": 18.475, "c": 9.092}, "sites": [["Fe", "8c", 0.1261, 0.1246, 0.1551], ["Fe", "8c", 0.1297, 0.1226, 0.5126], ["Si", "8c", 0.049, 0.7265, 0.6609], ["Si", "8c", 0.2151, 0.0262, 0.8337], ["O", "8c", 0.0381, 0.6863, 0.1587], ["O", "8c", 0.0562, 0.6863, 0.504], ["O", "8c", 0.0803, 0.552, 0.7039], ["O", "8c", 0.183, 0.1969, 0.7349], ["O", "8c", 0.1918, 0.5662, 0.9807], ["O", "8c", 0.2174, 0.5617, 0.3348]], "relaxed_in": "r²SCAN+U (U = 2.5 eV on Fe)", "starting_structure": "a measured one from the Crystallography Open Database"}, "notes_on_the_results": {"notes": ["Thermal expansion, quasi-harmonic to first order, in the DFT code with PBEsol, after relaxing the crystal again in that method, to 10.95 Å³ per atom. There it has lost its gap, so it is in another electronic state. Its largest moment there is 3.35 μB, where r²SCAN+U gave 3.48. The expansion isn't settled, since the crystal is unstable at the volume that it has at rest, with an imaginary mode of 73i cm⁻¹ at q = (0, 1/2, 0), which has 76% of its kinetic energy on Fe. In a magnet that may only mean that small shifts of the atoms put the electrons in another state, or in a metal that the functional overstates the moments. Here q is in the reciprocal axes of the conventional cell."]}, "run_times": {"this_calculation": ["PBEsol single point, 197 runs (spin-polarised): from 3.5 min (80 atoms, 12 k-points) to 4.5 h (160 atoms, 24 k-points) on 16 vCPUs, summing to 177 h.", "PBEsol relaxation, 2 runs (80 atoms, spin-polarised): 34 min (48 k-points, 7 steps) and 65 min (24 k-points, 14 steps) on 16 vCPUs (Intel Xeon).", "The learned potential PET-OMat, relaxation (80 atoms): 29 s on 16 vCPUs (Intel Xeon).", "The learned potential PET-OMat, search for soft phonons and shears in small supercells, with nothing relaxed (80-atom unit cell, 8 irreducible q-points): 2.9 min on 4 vCPUs (Intel Xeon).", "The learned potential PET-MAD, search for soft phonons and shears in small supercells, with nothing relaxed (80-atom unit cell, 8 irreducible q-points): 4.5 min on 4 vCPUs (Intel Xeon).", "Together these used 2852 vCPU-hours."]}}